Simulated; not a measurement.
{"formula": "Mg4AuSn", "space_group": "R-3m", "property": "optical response and colour of a metal", "method": {"name": "r²SCAN", "program": "dft", "known_error": "In our tests on 21 metals, its reflectance near 633 nm missed the measured one by 4 percentage points in the median, but by 19 to 28 in copper, TiN and AuAl₂, and in an earlier test by 38 in VN."}, "notes": ["The spectrum is that of independent particles, without local fields or spin–orbit coupling. The free electrons' damping isn't calculated, but taken as 0.1 eV. The transitions between bands are smeared by 0.1 eV, and their lifetimes, which would smooth peaks and dips, are left out.", "A reflectance is a flat surface's at normal incidence, and the colour is that of its mirror reflection in daylight. They and ε are means over polarisations. The film is free-standing and has that mean ε, and the sunlight is AM1.5G. The sphere is far smaller than the wavelength, and a value for a range is a mean over photon energy. The dip is the lowest clear local minimum from 390 to 750 nm, and its place is only rough.", "The lowest plasmon is taken as the first energy at which ε₁ rises through zero with an ε₂ under 2, or under 5 if that zero is sharp. The strongest peak of energy loss can lie far higher. Over 8 eV ε₁ often grazes zero, so the plasmon can be many eV wide, and another zero could have counted. Its energy hasn't been tested against measurement."], "structure": {"cell": {"a": 4.648, "c": 22.868}, "sites": [["Mg", "6c", 0, 0, 0.1196], ["Mg", "6c", 0, 0, 0.3697], ["Au", "3a", 0, 0, 0], ["Sn", "3b", 0, 0, 0.5]], "relaxed_in": "r²SCAN", "starting_structure": "a calculated one from the Alexandria database"}, "values": {"unscreened_plasma_energy_of_free_electrons_eV": 5.13, "least_unscreened_plasma_energy_over_polarisations_eV": 5.03, "polarisation_of_plasmon_and_onset": "none, as they are those of the mean ε", "lowest_plasmon_eV": 10.75, "interband_onset_eV": null, "reflectance_percent": {"450 nm": 45, "550 nm": 34, "633 nm": 48, "650 nm": 53}, "permittivity_at_633_nm": {"ε1": -3.6, "ε2": 6.9}, "dip_in_reflectance": {"wavelength_nm": 520, "reflectance_percent": 30}, "interband_ε2": {"0.5 eV": 36, "0.75 eV": 65, "1 eV": 31, "1.25 eV": 16, "1.5 eV": 11, "2 eV": 6.6, "3 eV": 29, "5 eV": 3.5}, "plasmonic_quality_−ε1/ε2_at_633_nm": 0.52, "colour_CIELAB": {"L*": 67, "a*": 19, "b*": -10, "C*": 21}, "sunlight_absorbed_by_an_opaque_piece_percent": 38, "daylight_through_a_10_nm_film_percent": 52, "width_of_hyperbolic_range_eV": 0.0, "absorption_of_a_small_sphere_in_water_um2_per_um3": {"400 to 700 nm": 18, "700 to 1350 nm": 6.4}, "mean_interband_ε2_from_800_to_2500_nm": 34}, "ground_state": {"method": "r²SCAN", "program": "dft", "energy_above_hull_meV_per_atom": 61, "magnetic_order": "none"}, "notes_on_the_results": {"notes": ["The free electrons' plasma energy is 5.13 eV (5.0 across c and 5.3 along c). The mean ε₁ first rises through zero at 2.21 eV, but with an ε₂ of 6.6 that is too damped to count as a plasmon. The lowest zero that is sharp, or has little loss, is the plasmon at 10.75 eV.", "Up to 8 eV, the mean ε₂ of the transitions between bands has local peaks of 65 at 0.7 eV and 31 at 3.0 eV. It is already over 1 at 0.3 eV, the lowest energy that is looked at, so no onset is given. A clear window, in which it stays under 1 just above the plasmon, is looked for only where the plasmon lies under 5 eV.", "At 633 nm, by axis, ε is −1.7 + 6.0i across c and −7.4 + 8.5i along c. Depending on the polarisation, it reflects 41% across c and 63% along c, a contrast of 22 points.", "Between 0.5 and 5 eV, a small sphere of it in water absorbs with its most prominent peak at 1.92 eV, where its cross-section for each volume is 29 μm² per μm³ and ε is −2.5 + 6.0i for the polarisation that absorbs most. By 5 eV that cross-section has risen further, to 151. The sphere's plasmon needs ε₁ near −3.5 and a small ε₂.", "From 2.07 eV to 2.37 eV, ε₁ is negative for one polarisation and positive for another, and that is the widest of several such stretches. But to count as hyperbolic it has to be larger in size than ε₂ in both, and no such range is 0.05 eV wide. Within that stretch it comes nearest at 2.25 eV, where ε is 2.1 + 6.1i across c and −2.5 + 7.2i along c.", "The remaining notes are on the crystal's structure and ground state.", "Another structure of this formula, one from Alexandria in space group Pnma, lies 19 meV per atom below the crystal."]}, "run_times": {"this_property": ["r²SCAN single point with independent-particle optics (6 atoms, 500 k-points, 79 bands, k·p interpolation between the k-points): 33 s on 4 vCPUs (AMD EPYC)."]}}